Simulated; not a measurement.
{"formula": "BaBr2", "space_group": "P-62m", "property": "shifts of the vibrations at Γ with pressure", "method": {"name": "harmonic modes at Γ, from force constants by displacements in r²SCAN+rVV10, in cells with 2% less and more volume, with the shape and atoms relaxed", "program": "The DFT code, with our own scripts for the modes and their slopes", "known_error": "In our tests on 14 insulators without moments, half of 62 measured slopes, all under 10 cm⁻¹ per GPa, were met within 0.4, and nine in ten within 1.1."}, "notes": ["A Grüneisen parameter is −d ln ν/d ln V, and a slope is that times the frequency over the bulk modulus, both at zero pressure and 0 K.", "Under 50 cm⁻¹ neither a Grüneisen parameter nor a slope counts as a value, since a small error in the forces can change them much.", "In our tests, two codes' Grüneisen parameters differed by up to 0.15 for lines above 170 cm⁻¹, and mostly by up to 0.4 for those from 90 to 150, and none under 90 was compared. For a line near 90 cm⁻¹ that pressure softens fast, they were −5.9 and −4.4.", "Polar modes are taken at their transverse frequencies.", "The remaining notes are on the crystal's structure and ground state.", "The gap of a halide in r²SCAN+rVV10 is typically 25 to 35% too narrow, by our tests."], "structure": {"cell": {"a": 8.482, "c": 4.826}, "sites": [["Ba", "1a", 0, 0, 0], ["Ba", "2d", "1/3", "2/3", 0.5], ["Br", "3f", 0.4093, 0, 0], ["Br", "3g", 0.7435, 0, 0.5]], "relaxed_in": "r²SCAN+rVV10", "starting_structure": "a calculated one from the Materials Cloud three-dimensional crystals database, as copied in the data set Massive Atomic Diversity"}, "values": {"highest_mode_slope_cm-1_per_GPa": 6.6, "highest_mode_gruneisen_parameter": 1.5, "least_gruneisen_parameter_of_modes_from_50_cm-1": 0.9, "modes": [{"frequency_cm-1": 43, "symmetry": "A1″", "allowed_in": "neither Raman nor infrared", "gruneisen_parameter": null, "slope_cm-1_per_GPa": null, "kinetic_energy_and_motion": "Ba 100%"}, {"frequency_cm-1": 44, "symmetry": "A2″", "allowed_in": "infrared", "gruneisen_parameter": null, "slope_cm-1_per_GPa": null, "kinetic_energy_and_motion": "Ba 79%, Br 21%"}, {"frequency_cm-1": 63, "symmetry": "E′", "allowed_in": "Raman and infrared", "gruneisen_parameter": 3.7, "slope_cm-1_per_GPa": 7.1, "kinetic_energy_and_motion": "Br 87%; stretches Ba–Br"}, {"frequency_cm-1": 69, "symmetry": "A2′", "allowed_in": "neither Raman nor infrared", "gruneisen_parameter": 2.4, "slope_cm-1_per_GPa": 5.0, "kinetic_energy_and_motion": "Br 100%"}, {"frequency_cm-1": 79, "symmetry": "E′", "allowed_in": "Raman and infrared", "gruneisen_parameter": 0.9, "slope_cm-1_per_GPa": 2.2, "kinetic_energy_and_motion": "Ba 71%, Br 29%"}, {"frequency_cm-1": 80, "symmetry": "E″", "allowed_in": "Raman", "gruneisen_parameter": 2.4, "slope_cm-1_per_GPa": 5.8, "kinetic_energy_and_motion": "Br 100%"}, {"frequency_cm-1": 82, "symmetry": "A1′", "allowed_in": "Raman", "gruneisen_parameter": 1.8, "slope_cm-1_per_GPa": 4.4, "kinetic_energy_and_motion": "Br 100%"}, {"frequency_cm-1": 89, "symmetry": "A2″", "allowed_in": "infrared", "gruneisen_parameter": 2.5, "slope_cm-1_per_GPa": 6.8, "kinetic_energy_and_motion": "Br 70%, Ba 30%; stretches Ba–Br"}, {"frequency_cm-1": 92, "symmetry": "E′", "allowed_in": "Raman and infrared", "gruneisen_parameter": 2.1, "slope_cm-1_per_GPa": 5.9, "kinetic_energy_and_motion": "Br 70%, Ba 30%; stretches Ba–Br"}, {"frequency_cm-1": 96, "symmetry": "E′", "allowed_in": "Raman and infrared", "gruneisen_parameter": 1.2, "slope_cm-1_per_GPa": 3.6, "kinetic_energy_and_motion": "Ba 86%"}, {"frequency_cm-1": 100, "symmetry": "E″", "allowed_in": "Raman", "gruneisen_parameter": 1.8, "slope_cm-1_per_GPa": 5.3, "kinetic_energy_and_motion": "Br 100%"}, {"frequency_cm-1": 116, "symmetry": "A2′", "allowed_in": "neither Raman nor infrared", "gruneisen_parameter": 1.4, "slope_cm-1_per_GPa": 4.8, "kinetic_energy_and_motion": "Br 100%"}, {"frequency_cm-1": 126, "symmetry": "E′", "allowed_in": "Raman and infrared", "gruneisen_parameter": 1.8, "slope_cm-1_per_GPa": 6.8, "kinetic_energy_and_motion": "Br 72%, Ba 28%"}, {"frequency_cm-1": 132, "symmetry": "A2″", "allowed_in": "infrared", "gruneisen_parameter": 2.2, "slope_cm-1_per_GPa": 8.8, "kinetic_energy_and_motion": "Br 55%, Ba 45%; stretches Ba–Br"}, {"frequency_cm-1": 133, "symmetry": "E′", "allowed_in": "Raman and infrared", "gruneisen_parameter": 2.1, "slope_cm-1_per_GPa": 8.4, "kinetic_energy_and_motion": "Br 74%, Ba 26%; stretches Ba–Br"}, {"frequency_cm-1": 145, "symmetry": "A1′", "allowed_in": "Raman", "gruneisen_parameter": 1.5, "slope_cm-1_per_GPa": 6.6, "kinetic_energy_and_motion": "Br 100%"}], "bulk_modulus_GPa": 33, "percent_change_of_axes_for_1_percent_of_volume": {"a": 0.29, "c": 0.43}}, "measured": ["Measured on BaBr2 (Pnma): bulk modulus 38.6 GPa."], "ground_state": {"method": "r²SCAN+rVV10", "program": "dft", "energy_above_hull_meV_per_atom": 0, "magnetic_order": "none"}, "notes_on_the_results": {"notes": ["A separate calculation of its harmonic spectrum, by frozen waves, found no imaginary mode at its own wavevectors."]}, "run_times": {"this_property": ["r²SCAN+rVV10 relaxation in a fixed cell, 5 runs (9 atoms, 200 k-points): from 7 s (1 step) to 12 s (2 steps) on 16 vCPUs (AMD EPYC), summing to 47 s.", "r²SCAN+rVV10 finite-difference Γ-point phonons with their ground state, 3 runs (9 atoms, 45 k-points): 22 to 33 s each on 16 vCPUs (Intel Xeon), summing to 84 s.", "Together these used 35 vCPU-minutes."]}}